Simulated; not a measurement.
{"subject": "Segregation of N as an interstitial to the Σ5 (310)[001] symmetric tilt boundary of NiAl (CsCl type)", "series": ["Guests as interstitials at the Σ5 (310)[001] symmetric tilt boundary of NiAl (CsCl type), in which the guest changes", "N as an interstitial at the grain boundaries of NiAl (CsCl type), in which the boundary changes"], "method": "Plane-wave PAW r²SCAN, at a cutoff of 510 eV, with no spin–orbit coupling, zero-point energy or entropy. The periodic cell has 168 sites and one guest for every 0.78 nm² of the boundary, 8.6 Å from its images. Its size is fixed, and its second boundary, whose atoms are held, is 13.1 Å away. The learned potential PET-MAD proposed forms at the boundary from 66 starts. r²SCAN relaxed 6 of those forms, mostly the likeliest to be lowest. The perfect crystal, in a cell of 128 sites, was searched likewise. Throughout, the perfect crystal included, the guest is an added atom. It may prefer another sort of site, which isn't compared here. A guest beside a vacancy wasn't tried, and a large one may lie lower there. Relaxations ran to 0.015 eV/Å, looser than the program's default, on 5 k-points with a Gaussian smearing of 0.25 eV. Each energy is a single point on 28 k-points, at a smearing of 0.15 eV, with a search for lower electronic states, extrapolated to no smearing. In those the program solves a few k-points and interpolates to the rest, which isn't its default, and the search's trials take a coarser mesh. The other cells' meshes are about as dense. The other methods are such single points on r²SCAN's lowest structures, scaled to their own volume of NiAl: PBEsol (480 eV, lengths × 0.9993) and RPBE (480 eV, lengths × 1.0186). Neighbours are an element's atoms up to 1.25 times as far as its nearest. A Bader charge is left out where the program warned that the basins are ill-defined. A segregation energy is a form's energy less that of the guest's lowest form in the perfect crystal, so a negative one means that the boundary binds it. Whether the guest would dissolve or precipitate isn't tested.", "known_errors": "In our tests on 6 cases in conducting compounds, twice the area moved the lowest segregation energy by 0.03 eV on average (3% of the mean size, and at most 0.05 eV), and the change in the work of separation by 0.02 eV on average (2% of the mean size, and at most 0.03 eV). Harder searches on other potentials found a form over 0.05 eV lower, in the bulk or at the boundary, in 1 of 20 random cases, and on the faces in 1 of 20. The wider cells were of NiAl, RuAl and TiN, the searches were in those, ZrN and TaN, and neither had a silicide or an antisite. An added guest in a conducting compound has many forms. ", "lab_check": "Too few measurements could be compared to pass or fail our segregation energies in conducting compounds. Against the only one, a loosely measured free energy in NiAl, r²SCAN bound the guest too strongly, by 438% of the measured size.", "clean_boundary": {"method": "r²SCAN", "crystal": "CsCl type", "sigma": 5, "disorientation_deg": 36.87, "energy_J_m2": 1.22, "excess_volume_A": 0.39, "work_of_separation_J_m2": 3.52, "roomiest_hole_radius_A": 2.18, "roomiest_hole_radius_in_the_bulk_A": 1.6, "repeat_in_coincidence_cells": 1, "found_by": "A search of 664 trials on interatomic potentials, ranked by the learned PET-MAD, varied the grains' slide, the boundary's number of atoms and its repeat, at the crystal's composition. r²SCAN relaxed the lowest candidates, and this is the lowest of those that ended soundly, or the simplest that ties with it."}, "in_the_perfect_crystal": [{"form": "interstitial", "r²SCAN": {"nearest_site_of_the_clean_cell_A": 1.43, "guest_to_neighbours_A": {"Ni": [1.85, 1.85], "Al": [1.98, 1.98, 1.98, 1.98]}, "guest_Voronoi_volume_A3": 7.3, "largest_move_of_the_host_A": 0.42, "guest_Bader_charge_e": -2.29}}, {"form": "interstitial", "r²SCAN": {"nearest_site_of_the_clean_cell_A": 1.43, "guest_to_neighbours_A": {"Al": [1.79, 1.79], "Ni": [2.0, 2.0, 2.0, 2.0]}, "guest_Voronoi_volume_A3": 7.2, "largest_move_of_the_host_A": 0.35, "guest_Bader_charge_e": -1.92, "above_the_lowest_eV": 0.16}}], "at_the_boundary": [{"form": "interstitial, 0.6 Å from the plane", "such_places_per_nm2": 7.71, "r²SCAN": {"nearest_site_of_the_clean_cell_A": 1.49, "guest_to_neighbours_A": {"Al": [1.8, 1.82, 2.04], "Ni": [2.03, 2.03]}, "guest_Voronoi_volume_A3": 9.5, "largest_move_of_the_host_A": 0.34, "guest_Bader_charge_e": -2.16, "segregation_energy_eV": -1.37}}, {"form": "interstitial, on the plane", "such_places_per_nm2": 3.86, "r²SCAN": {"nearest_site_of_the_clean_cell_A": 1.48, "guest_to_neighbours_A": {"Al": [1.9, 1.9, 2.17, 2.18], "Ni": [1.93, 1.93]}, "guest_Voronoi_volume_A3": 8.2, "largest_move_of_the_host_A": 0.46, "segregation_energy_eV": -1.35}}, {"form": "interstitial, on the plane", "such_places_per_nm2": 3.86, "r²SCAN": {"nearest_site_of_the_clean_cell_A": 1.58, "guest_to_neighbours_A": {"Al": [1.91, 1.91, 1.91, 1.91], "Ni": [2.01]}, "guest_Voronoi_volume_A3": 8.8, "largest_move_of_the_host_A": 0.43, "guest_Bader_charge_e": -2.46, "segregation_energy_eV": -1.11}}, {"form": "interstitial, 0.6 Å from the plane", "such_places_per_nm2": 7.71, "r²SCAN": {"nearest_site_of_the_clean_cell_A": 1.45, "guest_to_neighbours_A": {"Ni": [1.83, 1.92, 2.01], "Al": [1.9, 1.9]}, "guest_Voronoi_volume_A3": 8.9, "largest_move_of_the_host_A": 0.39, "guest_Bader_charge_e": -1.83, "segregation_energy_eV": -0.75}}], "lowest_form": {"segregation_energy_eV": {"r²SCAN": -1.37, "PBEsol": -1.24, "RPBE": -1.25}, "agreement": "The methods agree on the sign. In r²SCAN, PBEsol and RPBE the boundary binds the guest. They span 0.13 eV, or 9% of the largest."}, "cohesion": {"method": "The cell is parted at the weakest cut that was found for the clean boundary (others may be as weak) by 13 Å of vacuum, with a dipole correction, and relaxed. The change in the work of separation is the guest's energy on the faces less that in its lowest form at the boundary (Rice and Wang's measure), so a positive one strengthens it and a negative one embrittles it. This is ideal brittle parting, with no plasticity, and it matters only as far as the guest gathers there. r²SCAN relaxed 4 of the potential's forms on the faces.", "lab_check": "Too few measurements could be compared to pass or fail our changes to cohesion in conducting compounds. r²SCAN had the right sign for 0 of 2 guests that mechanical tests find to strengthen NiAl's boundaries, or for 2 of 2 with the guest left where the cut finds it. No other compound was checked.", "doubts": ["Some of these results are doubtful; see the notes after them."], "with_the_guest_in_its_lowest_form_on_or_just_under_either_face": {"form": "added, 0.2 Å beyond the outermost plane of a face that ends in Ni", "r²SCAN": {"guest_to_neighbours_A": {"Ni": [1.79, 1.79], "Al": [1.97, 1.98]}, "largest_move_of_the_host_A": 0.35, "guest_Bader_charge_e": -1.82, "change_in_work_function_eV": 0.18, "segregation_energy_eV": -2.51}, "change_in_work_of_separation_eV_per_guest": {"r²SCAN": -1.13, "PBEsol": -1.14, "RPBE": -1.03}, "at_this_coverage": {"r²SCAN": {"J_m2": -0.23, "percent_of_the_clean_work": -6.6}}, "agreement": "The methods agree on the sign. In r²SCAN, PBEsol and RPBE it lowers the work of separation of the boundary. They span 0.11 eV, or 10% of the largest."}, "with_the_guest_left_where_that_cut_finds_it": {"form": "added, 0.2 Å beyond the outermost plane of a face that ends in Al and Ni", "r²SCAN": {"guest_to_neighbours_A": {"Ni": [1.79, 1.79], "Al": [1.91, 2.08]}, "largest_move_of_the_host_A": 0.34, "guest_Bader_charge_e": -1.73, "change_in_work_function_eV": 0.18, "segregation_energy_eV": -1.72}, "change_in_work_of_separation_eV_per_guest": {"r²SCAN": -0.35, "PBEsol": -0.37, "RPBE": -0.35}, "at_this_coverage": {"r²SCAN": {"J_m2": -0.07, "percent_of_the_clean_work": -2.0}}, "agreement": "The methods agree on the sign. In r²SCAN, PBEsol and RPBE it lowers the work of this parting, which isn't the easiest. They span 0.02 eV, or 5% of the largest."}, "notes_on_the_results": {"doubts": ["In r²SCAN, on the faces, the cell without the guest is magnetic, which may be an artefact."]}}, "structure": {"about": "The lowest form at the boundary, relaxed in r²SCAN, in Å, from the guest outwards. The boundary is normal to z.", "cell": [[8.591, 0.0, 0.0], [0.0, 9.056, 0.0], [0.0, 0.0, 26.144]], "atoms": "N 0.00 0.00 0.00; Al 0.00 1.64 -0.76; Al 0.00 -1.64 0.78; Ni -1.47 -0.45 -1.33; Ni 1.47 -0.45 -1.33; Al 0.00 1.10 1.72; Ni -1.51 -0.61 2.72; Ni 1.52 -0.61 2.72; Al 0.00 -2.26 -2.29; Al -2.89 -1.38 0.66; Al 2.89 -1.38 0.66; Al -2.89 1.42 -0.68; Al 2.89 1.42 -0.68; Al 0.00 0.49 -3.26; Ni -1.46 3.10 0.62; Ni 1.46 3.10 0.62; Ni -1.48 -3.12 -0.57; Ni 1.48 -3.12 -0.57; Al -2.87 1.26 1.86; Al 2.88 1.26 1.86; Ni -1.47 2.36 -2.41; Ni 1.47 2.36 -2.41; Ni -1.49 -3.26 1.81; Ni 1.50 -3.26 1.81; Al 0.00 -2.38 3.53; Al -2.86 -2.23 -2.31; Al 2.86 -2.23 -2.31; Al 2.86 0.46 -3.23; Al -2.86 0.46 -3.23; Ni -1.38 2.14 3.52; Ni 1.39 2.14 3.52; Al 0.00 4.17 -1.26; Al 0.00 0.33 4.46; Ni -4.30 -0.48 -1.35; Ni 1.41 -1.36 -4.10; Ni -1.42 -1.36 -4.10; Al 0.00 3.95 2.47; Ni -4.29 -0.60 2.67; Al 2.88 4.08 -1.26; Al -2.88 4.08 -1.26; Al -2.89 -2.40 3.56; Al 2.89 -2.40 3.56; Al 0.00 3.21 -4.15; Ni -4.30 3.06 0.64; Ni 4.30 -3.11 -0.57; Al -2.87 0.36 4.49; Al 2.87 0.36 4.49; Ni 1.45 -4.08 -3.14; Ni -1.45 -4.08 -3.14; Ni -4.30 2.33 -2.40; Ni 1.44 1.38 -5.08; Ni -1.44 1.38 -5.08; Al -2.87 3.94 2.53; Al 2.87 3.94 2.53; Ni -4.29 -3.26 1.79; Ni -1.44 -1.46 5.35; Ni 1.44 -1.46 5.35; Al 0.00 -3.18 -4.99; Al 0.00 -0.46 -5.93; Al -2.88 3.21 -4.17; Al 2.87 3.21 -4.17; Ni -4.30 2.17 3.59; Ni 4.30 -1.36 -4.13; Al 0.00 3.06 5.33; Ni -1.42 -4.22 4.35; Ni 1.42 -4.22 4.35; Al 2.86 -3.18 -5.00; Al -2.86 -3.18 -5.00; Ni -1.42 1.28 6.30; Ni 1.42 1.28 6.30; Al 2.85 -0.46 -5.93; Al -2.86 -0.46 -5.93; Ni 4.29 -4.06 -3.14; Al -2.84 3.06 5.33; Al 2.84 3.06 5.33; Ni 4.29 1.36 -5.07; Al 0.00 -3.29 6.20; Ni -4.30 -1.47 5.37; Al 0.00 -0.54 7.15; Al 0.00 2.27 -6.88; Ni 1.42 -2.29 -6.81; Ni -1.43 -2.29 -6.81; Ni 1.43 4.08 -5.95; Ni -1.43 4.08 -5.95; Ni -4.29 -4.23 4.38; Al -2.86 -3.30 6.21; Al 2.86 -3.30 6.21; Al 2.86 -0.54 7.16; Al -2.86 -0.54 7.16; Ni -4.30 1.29 6.30; Al 2.86 2.27 -6.88; Al -2.87 2.27 -6.88; Ni 1.43 0.44 -7.74; Ni -1.43 0.44 -7.74; Ni -1.43 3.97 7.13; Ni 1.42 3.97 7.14; Ni 4.30 -2.29 -6.81; Al 0.00 2.21 8.10; Ni 4.29 4.08 -5.96; Ni -1.43 -2.36 8.00; Ni 1.43 -2.36 8.00; Al 0.00 -1.38 -8.63; Al 0.00 -4.10 -7.74; Al 2.86 2.21 8.09; Al -2.86 2.21 8.09; Ni 4.29 0.44 -7.74; Ni 1.43 0.39 8.96; Ni -1.43 0.39 8.96; Al 2.86 -1.38 -8.63; Al -2.86 -1.38 -8.63; Al 2.86 -4.10 -7.74; Al -2.86 -4.10 -7.74; Ni 4.29 3.97 7.14; Ni 4.29 -2.37 8.00; Ni 1.43 3.17 -8.74; Ni -1.43 3.17 -8.74; Al 0.00 1.33 -9.56; Al 0.00 -4.16 8.93; Al 0.00 -1.43 9.82; Ni 4.29 0.39 8.96; Al 2.86 1.33 -9.56; Al -2.87 1.33 -9.56; Ni 1.43 -3.24 -9.51; Ni -1.43 -3.24 -9.51; Ni 4.29 3.17 -8.74; Al 2.86 -4.17 8.93; Al -2.86 -4.17 8.93; Al 2.86 -1.42 9.82; Al -2.87 -1.42 9.82; Ni 1.43 3.13 9.94; Ni -1.43 3.13 9.94; Ni 1.43 -0.44 -10.47; Ni -1.43 -0.44 -10.47; Al 0.00 1.30 10.77; Ni 4.29 -3.24 -9.51; Al 2.86 1.30 10.76; Al -2.87 1.30 10.76; Ni 4.29 3.13 9.94; Ni 1.43 -3.27 10.70; Ni -1.43 -3.27 10.70; Ni 4.29 -0.45 -10.47; Al 0.00 4.03 -10.62; Al 0.00 -2.31 -11.20; Ni 1.43 2.17 -11.30; Ni -1.43 2.17 -11.30; Al 2.86 4.03 -10.62; Al -2.87 4.03 -10.62; Ni 1.43 -0.46 11.66; Ni -1.43 -0.46 11.66; Al 2.86 -2.31 -11.20; Al -2.87 -2.31 -11.20; Ni 4.29 -3.27 10.70; Ni 4.29 2.17 -11.30; Ni 4.29 -0.46 11.66; Al 0.00 0.37 -12.47; Al 0.00 4.03 11.82; Al 0.00 -2.31 12.39; Ni 1.43 2.17 12.49; Ni -1.43 2.17 12.49; Al 2.86 0.37 -12.47; Al -2.87 0.37 -12.47; Al 2.86 4.03 11.82; Al -2.87 4.03 11.82; Al 2.86 -2.31 12.39; Al -2.87 -2.31 12.39; Ni 1.43 -4.01 -12.47; Ni -1.43 -4.01 -12.47; Ni 4.29 2.17 12.49; Ni 4.29 -4.01 -12.47"}, "run_times": ["relaxations with the learned potential PET-MAD, which propose the guest's sites, 3 runs (128 to 168 atoms): 113 to 329 s each on 16 vCPUs (AMD EPYC, Intel Xeon).", "r²SCAN relaxation, 13 runs (128 to 169 atoms): 128 to 548 s each on 8 vCPUs (AMD EPYC).", "r²SCAN single point, with a search for lower electronic states, in the DFT code, 7 runs (128 to 169 atoms): 34 to 105 s each on one H200.", "PBEsol stresses of the perfect crystal, for its lattice, in the DFT code (2 atoms): 5 s on 16 vCPUs (AMD EPYC).", "PBEsol single point, with a search for lower electronic states, in the DFT code, 3 runs (129 to 169 atoms): 22 to 43 s each on one H100.", "PBEsol single point, with a search for lower electronic states, in the DFT code, 4 runs (128 to 169 atoms): 19 to 40 s each on one H200.", "RPBE stresses of the perfect crystal, for its lattice, in the DFT code (2 atoms): 7 s on 16 vCPUs (AMD EPYC).", "RPBE single point, with a search for lower electronic states, in the DFT code, 2 runs (128 to 129 atoms): 21 to 23 s each on one H100.", "r²SCAN single point, with a search for lower electronic states, in the DFT code, 4 runs (168 to 169 atoms): 47 to 103 s each on one H100.", "RPBE single point, with a search for lower electronic states, in the DFT code, 5 runs (168 to 169 atoms): 26 to 45 s each on one H200.", "r²SCAN relaxation, 4 runs (168 to 169 atoms): 28 to 32 s each on one H200.", "r²SCAN relaxation, 2 runs (169 atoms): 26 to 31 s each on one H100."]}